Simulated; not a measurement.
{"formula": "CaSb2F12", "space_group": "C2", "property": "electronic permittivity and Born charges", "method": {"name": "HSE06 perturbation theory, with the ions held, on the structure from r²SCAN+rVV10", "program": "dft", "known_error": "In our tests of HSE06 on 19 crystals without moments, the electronic permittivity was typically 2% from the measured one, and at worst 35% too low."}, "notes": ["The indices and the reflectance, at normal incidence, hold well below the gap and above the vibrations, and the polarisability is by Clausius and Mossotti's relation. A single permittivity is a mean over directions, and the single index and the reflectance follow from the mean electronic permittivity. The principal indices are listed lowest first, and the birefringence is their spread.", "Tensors have x along a and y in the plane of a and b, and a Born tensor is that of the atom at its site's listed position, with a row for each direction of the field. An element's sites are numbered in the structure's order.", "The structure's stability wasn't tested in HSE06.", "The values leave out spin–orbit coupling.", "The remaining notes are on the crystal's structure and ground state.", "The gap of a halide in r²SCAN+rVV10 is typically 25 to 35% too narrow, by our tests."], "caution": "The crystal's structure or ground state is in some doubt; see the notes after the results.", "values": {"electronic_permittivity": 2.03, "refractive_index": 1.42, "principal_refractive_indices": [1.423, 1.423, 1.426], "birefringence": 0.003, "reflectance_below_the_gap": 0.031, "electronic_polarisability_Å3_per_formula_unit": 12.8, "electronic_permittivity_tensor": [[2.03, 0, 0], [0, 2.03, 0], [0, 0, 2.03]], "born_charges_e": [{"site": "Ca", "mean": 2.44, "tensor": [[2.39, 0, -0.01], [0, 2.38, 0], [0, 0, 2.56]]}, {"site": "Sb", "mean": 4.13, "tensor": [[4.12, 0.1, -0.06], [-0.1, 4.09, 0], [-0.04, 0, 4.19]]}, {"site": "F1", "mean": -1.01, "tensor": [[-1.02, 0.26, -0.37], [0.26, -0.92, 0.32], [-0.36, 0.3, -1.08]]}, {"site": "F2", "mean": -1.01, "tensor": [[-0.73, -0.08, -0.1], [-0.09, -1.22, -0.48], [-0.08, -0.46, -1.08]]}, {"site": "F3", "mean": -1.01, "tensor": [[-1.18, -0.17, 0.47], [-0.17, -0.78, 0.16], [0.44, 0.15, -1.08]]}, {"site": "F4", "mean": -0.79, "tensor": [[-0.98, 0.02, 0.19], [0.01, -0.59, 0], [0.21, 0, -0.81]]}, {"site": "F5", "mean": -0.77, "tensor": [[-0.71, -0.17, -0.07], [-0.17, -0.87, -0.12], [-0.08, -0.15, -0.71]]}, {"site": "F6", "mean": -0.76, "tensor": [[-0.69, 0.16, -0.06], [0.15, -0.9, 0.12], [-0.09, 0.15, -0.71]]}]}, "structure": {"cell": {"a": 5.096, "b": 8.771, "c": 9.594, "beta": 100.69}, "sites": [["Ca", "2a", 0, 0, 0], ["Sb", "4c", 0.0962, 0.6661, 0.2765], ["F", "4c", 0.0956, 0.5188, 0.8573], ["F", "4c", 0.0995, 0.8121, 0.8574], ["F", "4c", 0.1589, 0.1678, 0.8576], ["F", "4c", 0.1881, 0.6643, 0.6269], ["F", "4c", 0.21, 0.0076, 0.6267], ["F", "4c", 0.2154, 0.3262, 0.6263]], "relaxed_in": "r²SCAN+rVV10", "starting_structure": "a guess, made by putting other elements into another crystal's structure, and relaxing or resizing it with learned potentials"}, "ground_state": {"method": "r²SCAN+rVV10", "program": "dft", "energy_above_hull_meV_per_atom": 7, "magnetic_order": "none"}, "notes_on_the_results": {"notes": ["Light that passes straight through the layers has indices of 1.423 and 1.424, which differ by 0.000.", "The remaining notes are on the crystal's structure and ground state.", "The crystal's relaxation began in space group P1 with 15 atoms in the primitive cell, and ended within 0.03 Å of the higher symmetry of space group C2.", "The crystal lies 7 meV per atom above another structure of this formula, one built by analogy with a form of MnSb₂F₁₂, in space group P-1."]}, "run_times": {"this_property": ["HSE06 single point (15 atoms, 18 k-points): 16 s on 16 vCPUs (Intel Xeon).", "HSE06 DFPT permittivity and Born charges with their ground state (15 atoms, 18 k-points, further k-points of its own for the field's response): 72 s on 16 vCPUs (Intel Xeon).", "Together these used 23 vCPU-minutes."]}}